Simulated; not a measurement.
{"formula": "ScMgAl2", "space_group": "P4/mmm", "property": "plasma frequency and Fermi velocity", "method": {"name": "r²SCAN", "program": "The DFT code and BoltzTraP2 26.3.1", "known_error": "In our tests on 28 metals, its plasma frequencies missed the measured ones by 13% in the median and were mostly too high, most of all in the magnets Fe and FeSn, at 1.7 and 2.6 times the measured."}, "notes": ["BoltzTraP2 interpolated the bands from 252 irreducible k-points. The sums over the Fermi surface are at 300 K, without spin–orbit coupling. The plasma frequency is Drude's, unscreened. All electrons are taken to have one mean free path λ, which isn't calculated. Correlations that make electrons heavier are left out."], "structure": {"cell": {"a": 4.224, "c": 4.172}, "sites": [["Sc", "1a", 0, 0, 0], ["Mg", "1c", 0.5, 0.5, 0], ["Al", "2e", 0, 0.5, 0.5]], "relaxed_in": "r²SCAN", "starting_structure": "a calculated one from the Alexandria database"}, "values": {"plasma_frequency_eV": 5.06, "rms_fermi_velocity_1e5_m_per_s": 7.82, "resistivity_times_mean_free_path_1e-16_ohm_m2": 15.9, "lowest_plasma_frequency_eV": 5.01, "highest_plasma_frequency_eV": 5.16, "resistivity_times_mean_free_path_along_best_axis_1e-16_ohm_m2": 14.8, "resistivity_times_mean_free_path_along_worst_axis_1e-16_ohm_m2": 16.5}, "ground_state": {"method": "r²SCAN", "program": "dft", "energy_above_hull_meV_per_atom": 38, "magnetic_order": "none"}, "notes_on_the_results": {"notes": ["The plasma frequency is 5.01 eV in the ab plane and 5.16 along c, with a root mean square of 5.06. On their own k-mesh, these sums have 0.30 states per eV and atom at the Fermi level.", "The resistivity times λ is 16.5 × 10⁻¹⁶ Ω m² in the ab plane and 14.8 along c, with a harmonic mean of 15.9."]}, "run_times": {"this_property": ["r²SCAN single point with band energies, 3 runs (4 atoms, 588 k-points): from 7 s (bands at 105 k-points) to 10 s (bands at 320 k-points) on 4 vCPUs (AMD EPYC), summing to 24 s.", "BoltzTraP2, band interpolation and Boltzmann transport, 2 runs (4 atoms, 3 bands): 8 s (105 irreducible k-points) and 9 s (252 irreducible k-points) on 4 vCPUs (AMD EPYC).", "Together these used 2.7 vCPU-minutes."]}}